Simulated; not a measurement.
{"formula": "YPO4", "space_group": "Cmcm", "property": "orbital make-up of the electronic states", "method": {"name": "r²SCAN, with Löwdin's projections of the states", "program": "our DFT code", "known_error": "In our tests on 61 crystals, our DFT code and VASP agreed within 0.05 eV on a centre and 1 point on a share nine times in ten, but another choice of orbitals often changes a share by 10 to 60% of itself, and typically moves a centre by 0.1 eV, or by 0.3 for an early metal's d and 0.7 for a metal's p."}, "notes": ["Our DFT code projects the states on free atoms' orbitals, made orthogonal by Löwdin's method, and our own script averages over energy, so counts and shares are approximate.", "A shell's centre is the mean energy of the middle 80% of its filled states, over all its element's atoms, and its marks are the means around their 10% and 90% points. Its count includes its share of the bonds, so a formally empty shell has one too.", "What a shell has below the lowest energy that is counted, as in the 2s bands of N, O and F, is left out, so its count can be short.", "Energies are from the valence-band top, and states are counted down to −12 eV. A shell may have gaps between its marks, so its centre is a mean and needn't be a level. Weight in a distant band can pull a mark far out, and the centre too.", "The shares of the highest filled and the lowest empty state are means over any states that are degenerate with them. Those within 0.3 eV can differ, since a flatter band nearby can outweigh that state.", "The rest of the states lies in shells that aren't named, such as most elements' outer s, or in no orbital, as between the atoms. Most metals' empty p shells aren't projected on, so their neighbours' counts and shares take in part of that weight.", "The d shell of Y is wide enough to take in part of the neighbours' states, so its weight in the filled states can be too high.", "The remaining notes are on the crystal's structure and ground state.", "The gap in r²SCAN is typically 20 to 30% too narrow, by our tests."], "values": {"filled_shells": {"Y 4d": {"electrons_per_atom": 1.1, "centre_eV": -3.36, "lower_mark_eV": -6.2, "upper_mark_eV": -1.1}, "P 3p": {"electrons_per_atom": 1.0, "centre_eV": -5.08, "lower_mark_eV": -5.7, "upper_mark_eV": -3.2}, "O 2p": {"electrons_per_atom": 5.0, "centre_eV": -2.74, "lower_mark_eV": -5.9, "upper_mark_eV": -0.7}}, "shares_within_0.3_eV_of_the_valence_band_top_percent": {"O 2p": 98, "Y 4d": 1, "the rest": 1}, "shares_within_0.3_eV_of_the_conduction_band_bottom_percent": {"Y 4d": 87, "O 2p": 5, "P 3p": 4, "the rest": 5}, "shares_of_the_highest_filled_state_percent": {"O 2p": 99, "the rest": 1}, "shares_of_the_lowest_empty_state_percent": {"Y 4d": 87, "P 3p": 5, "O 2p": 3, "the rest": 5}}, "structure": {"cell": {"a": 6.907, "b": 6.091, "c": 6.901}, "sites": [["Y", "4c", 0, 0.1373, 0.25], ["P", "4c", 0, 0.6433, 0.25], ["O", "8f", 0, 0.2011, 0.5741], ["O", "8g", 0.178, 0.4928, 0.25]], "relaxed_in": "r²SCAN", "starting_structure": "a calculated one from the Open Quantum Materials Database"}, "ground_state": {"method": "r²SCAN", "program": "our DFT code", "energy_above_hull_meV_per_atom": 25, "magnetic_order": "none"}, "notes_on_the_results": {"notes": ["The remaining notes are on the crystal's structure and ground state.", "The crystal lies 25 meV per atom above another structure of this formula, a measured one (COD 1530427) in space group I4_1/amd."]}, "run_times": {"this_property": ["Our DFT code, r²SCAN single point with density of states (12 atoms, 144 k-points, 1,152-point k-mesh for the density of states): 11 s on 16 vCPUs (AMD EPYC)."]}}